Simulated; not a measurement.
{"series": "Selective deposition: PH₃ [phosphine], with no inhibitor, on two surfaces. The first is bare Si(100), with buckled dimers (p(2×2)), and the second is each member in turn", "what_changes": "the second surface", "about": "These values are gathered from the members' own records, and the series may have further members that aren't given here. A pair of members is compared in the methods that have both. The methods disagree on it if two put it in opposite orders, each by more than any stated margin, and it's otherwise too close to tell if one is within that margin. Signs are counted likewise. A percentage is null where the mean size is within the margin. Agreement between methods doesn't show that they're right.", "quantities": [{"quantity": "log₁₀ of the precursor's uptake on the first surface over that on the second, at 250 °C", "methods_and_checks": ["Plane-wave PAW DFT, on periodic slabs. Learned potentials quenched any glass and proposed the poses and paths, and r²SCAN+rVV10 refined the lowest, so it gives the structures, bond lengths and charges. The other functionals' energies are single points on those structures, with hybrids only where the slab has a gap. A lower pose or path may exist, and only a few sorts of first reaction were searched. Rates are by transition-state theory, with the precursor at 10 Pa, and some vibrations only estimated. They can't exceed the collisions, so methods that reach that limit agree whatever their barriers. The precursor's uptake is how often an empty site gains it for at least a second. Where the bound molecule stays that long, every collision is assumed to count, less any that a calculated saddle before that state turns back. Otherwise it's the collisions times the chance of its likeliest reaction that leaves its central atom there. It has a range where a product can fall back or carry that atom off, or where the whole molecule, if it ignored its neighbours, would fill most sites but leaves within a second, as the further step that uses that state up takes a second or no time. Where r²SCAN+rVV10 has a by-product leave within that second, its calculated exit is the further step, and gives no range. A method that gives a member such a range has no value for it, so the tallies leave it out, and can overstate the agreement. An H that splits off on a metal is assumed not to return. rev-vdW-DF2 and optB88-vdW are close kin, so their agreement shows little. A star marks what is bound to the surface, and ·H a molecule or ligand that has taken up a hydrogen. This method's transition states missed our check against measurements: r²SCAN+rVV10 put 18 of 19, mostly of small molecules on silicon and metals, lower against the gas than experiments do, and was off by 0.38 eV on average (76% of their mean size, or 3.7 decades in a rate at 250 °C), and rev-vdW-DF2 by 0.30 eV (59%). A second check judged r²SCAN+rVV10's mean errors by pass marks that we fixed beforehand. Its measurements are mostly of small molecules, and its desorptions mostly of weakly bound ones, near 200 K. The 55 free-energy barriers to desorption from metals were 22% off, mostly too high, which passes, but is no better than guessing one value for all (rev-vdW-DF2 was 30% off, mostly too low, and misses). Without Au and Ag r²SCAN+rVV10's error is 32%, which would miss. The 31 on bare oxides and graphite were 18% off, which passes (rev-vdW-DF2 was 29% off, and misses). The 20 prefactors of desorption were 1.5 decades off, mostly too high, which only just passes, but is no better than guessing one value for all. The 16 free-energy barriers to a first reaction on metals were 26% off, mostly too low, which misses (rev-vdW-DF2 was 26% off, mostly too low, and misses). The 14 free-energy barriers to a layer's decomposition on metals were 51% off, mostly too high, which misses, and is no better than guessing one value for all (rev-vdW-DF2 was 50% off, and misses). The worst was four times too high, in a perfect layer that left its fragments no free site, and 3 more layers gave no value. The 10 chances that a precursor reacts at a collision were 4.2 decades off, too high in 8, which misses, and is no better than guessing one value for all (rev-vdW-DF2 was 4.0 decades off, too high in 8, and misses). About half of those references are our estimates from the dose that saturates a face, whereas the calculation is for its best site. The 12 chances that H₂ or CH₄ reacts at a collision with a metal were 1.6 decades off, too high in 12, which passes (rev-vdW-DF2 was 1.0 decades off, too high in 10, and passes). The 43 full layers' densities were 27% off, which misses. On metals the outcome was right for 42 of 43 molecules that react on heating, and 18 of 27 that leave whole, which misses. Another 5 of its slowest cases hadn't ended. No rate was checked for a precursor of Mo, Ru or Hf, on a native oxide, or for any precursor on a layer. Such calculations failed our test of whether they predict a measured selectivity. A kinetic rule, which we fixed beforehand, turned their energies into a call of growth on one surface, on the other, or with no selectivity. It was right for 22 of 50 published cases (44%), where always saying “no selectivity” is right for 25. Of the 25 selective cases it got 6 and had 3 backwards, and it called 9 of the other 25 selective. Where all the functionals agreed it was right for 19 of 38. On 24 further cases it got 11, as does that same guess. This tests the slabs, the energies and that rule together, and says nothing of any one energy's accuracy. The simpler comparisons of rates that are given here weren't tested themselves, and neither they nor the methods' agreement should be read as a forecast of whether or where a film grows. Each surface is one small, ideal patch, which is taken to stay as it is. A rate is that of the most reactive site that was found, however scarce, so a face with few such sites can seem as reactive as one with many. Steps, grain boundaries, dirt, later reactions, the precursor's decomposition in the gas and the growth of nuclei are left out, so a ratio of first steps' rates isn't a film's selectivity."], "members": [{"member": "amorphous Al₂O₃ with 7.2 OH per nm²", "note": "By r²SCAN+rVV10, on bare Si the precursor is taken up by reacting (PH₃ → PH₂* + H*), at about 10^5 s⁻¹. On Al₂O₃ the precursor is taken up by reacting (PH₃ → PH₂* + H*, with the H going to the face's O), at under 10^-10 s⁻¹, or at about 10^-6 s⁻¹ if that product, which can fall back, is used up at once. Its calculated uptake is at least tenfold faster on bare Si by all 4 methods. Its binding on bare Si has these doubts. Scissions were searched for within a row of dimers. One across the trough between two rows is given only if a pose fell that way, and its top might be lower, as one molecule's was by 0.25 eV. Its reaction on bare Si has these doubts. Its reaction energy is that of a lower form of the product, to which no way was calculated. Its binding on Al₂O₃ has these doubts. One of the face's protons moved to, or well towards, another atom under the bound molecule. The binding includes that, and no barrier to it was searched for."}, {"member": "amorphous HfO₂ with 6.7 OH per nm²", "note": "By r²SCAN+rVV10, on bare Si the precursor is taken up by reacting (PH₃ → PH₂* + H*), at about 10^5 s⁻¹. On HfO₂ the precursor is taken up by reacting (PH₃ → PH₂* + H*, with the H going to the face's O), at under 10^-10 s⁻¹, or at about 10^-1 s⁻¹ if that product, which can fall back, is used up at once. Its calculated uptake is at least tenfold faster on bare Si by all 4 methods. Its binding on bare Si has these doubts. Scissions were searched for within a row of dimers. One across the trough between two rows is given only if a pose fell that way, and its top might be lower, as one molecule's was by 0.25 eV. Its reaction on bare Si has these doubts. Its reaction energy is that of a lower form of the product, to which no way was calculated. Its reaction on HfO₂ has these doubts. Its reaction energy is that of a lower form of the product, to which no way was calculated."}, {"member": "amorphous SiO₂ with 4.1 OH per nm²", "note": "By r²SCAN+rVV10, on bare Si the precursor is taken up by reacting (PH₃ → PH₂* + H*), at about 10^5 s⁻¹. On SiO₂ the precursor is taken up by reacting (PH₃ → PH₂* + H*, with the H going to the face's O, opening one of the face's Si–O bonds), at under 10^-10 s⁻¹. Its calculated uptake is at least tenfold faster on bare Si by all 4 methods. Its binding on bare Si has these doubts. Scissions were searched for within a row of dimers. One across the trough between two rows is given only if a pose fell that way, and its top might be lower, as one molecule's was by 0.25 eV. Its reaction on bare Si has these doubts. Its reaction energy is that of a lower form of the product, to which no way was calculated."}, {"member": "amorphous Si₂N₂O with 1.7 NH₂, 3.4 OH and 3.4 NH per nm²", "note": "By r²SCAN+rVV10, on bare Si the precursor is taken up by reacting (PH₃ → PH₂* + H*), at about 10^5 s⁻¹. On Si₂N₂O the precursor is taken up by reacting (PH₃ → PH₂* + H*, with the H going to the face's N or O, opening one of the face's Si–N bonds), at under 10^-10 s⁻¹. Its calculated uptake is at least tenfold faster on bare Si by all 4 methods. Its binding on bare Si has these doubts. Scissions were searched for within a row of dimers. One across the trough between two rows is given only if a pose fell that way, and its top might be lower, as one molecule's was by 0.25 eV. Its reaction on bare Si has these doubts. Its reaction energy is that of a lower form of the product, to which no way was calculated. Its reaction on Si₂N₂O has these doubts. Its reaction energy is that of a lower form of the product, to which no way was calculated.", "r²SCAN+rVV10": 19.3, "rev-vdW-DF2": 18.8, "optB88-vdW": 18.9, "HSE06-D3(BJ)": 18.5}, {"member": "amorphous Si₃N₄ with 4.3 NH₂ and 4.3 NH per nm²", "note": "By r²SCAN+rVV10, on bare Si the precursor is taken up by reacting (PH₃ → PH₂* + H*), at about 10^5 s⁻¹. On Si₃N₄ the precursor is taken up by reacting (PH₃ → PH₂* + H*, with the H going to the face's N, opening one of the face's Si–N bonds), at under 10^-10 s⁻¹, or at about 10^-7 s⁻¹ if that product, which can fall back, is used up at once. On Si₃N₄ that reaction may have an easier way than the one that is given, so the rate may be too low. Its calculated uptake is at least tenfold faster on bare Si by all 4 methods. Its binding on bare Si has these doubts. Scissions were searched for within a row of dimers. One across the trough between two rows is given only if a pose fell that way, and its top might be lower, as one molecule's was by 0.25 eV. Its reaction on bare Si has these doubts. Its reaction energy is that of a lower form of the product, to which no way was calculated. Its reaction on Si₃N₄ has these doubts. Its top has no imaginary vibration among the atoms that were moved, so it's very flat, or needs more of the face to move. Its saddle is very loose, or another motion's. Its reaction energy is that of a lower form of the product, to which no way was calculated."}, {"member": "dried amorphous SiO₂, with strained, exposed Si and 1.4 free OH per nm²", "note": "By r²SCAN+rVV10, on bare Si the precursor is taken up by reacting (PH₃ → PH₂* + H*), at about 10^5 s⁻¹. On dried SiO₂ the precursor is taken up by reacting (PH₃ → PH₂* + H*, with the H going to the face's O, opening one of the face's Si–O bonds), at about 10^-3 s⁻¹. Its calculated uptake is at least tenfold faster on bare Si by all 4 methods. Its binding on bare Si has these doubts. Scissions were searched for within a row of dimers. One across the trough between two rows is given only if a pose fell that way, and its top might be lower, as one molecule's was by 0.25 eV. Its reaction on bare Si has these doubts. Its reaction energy is that of a lower form of the product, to which no way was calculated.", "r²SCAN+rVV10": 7.3, "rev-vdW-DF2": 7.3, "optB88-vdW": 6.7, "HSE06-D3(BJ)": 6.9}, {"member": "methylated amorphous SiO₂ (a model of SiOCH), with 2.8 Si–CH₃ and 1.4 OH per nm²", "note": "By r²SCAN+rVV10, on bare Si the precursor is taken up by reacting (PH₃ → PH₂* + H*), at about 10^5 s⁻¹. On SiOCH the precursor is taken up by reacting (O–H* + PH₃ → O–PH₂* + H₂), at under 10^-10 s⁻¹. Its calculated uptake is at least tenfold faster on bare Si by all 4 methods. Its binding on bare Si has these doubts. Scissions were searched for within a row of dimers. One across the trough between two rows is given only if a pose fell that way, and its top might be lower, as one molecule's was by 0.25 eV. Its reaction on bare Si has these doubts. Its reaction energy is that of a lower form of the product, to which no way was calculated.", "rev-vdW-DF2": 27.0, "optB88-vdW": 26.6}], "agreement": {"margin": 1.0, "all methods": {"on_each_member's_sign": {"agree": 3, "disagree": 0}, "on_each_pair's_order": {"agree": 3, "disagree": 0}}, "optB88-vdW against rev-vdW-DF2": {"on_each_member's_sign": {"agree": 3, "disagree": 0}, "on_each_pair's_order": {"agree": 3, "disagree": 0}, "mean_difference": -0.3, "mean_absolute_difference_as_percent_of_the_mean_size": 2.1, "mean_absolute_difference_in_changes_between_members_as_percent_of_their_mean_size": 3.6}, "r²SCAN+rVV10 against rev-vdW-DF2": {"on_each_member's_sign": {"agree": 2, "disagree": 0}, "on_each_pair's_order": {"agree": 1, "disagree": 0}, "mean_difference": 0.25, "mean_absolute_difference_as_percent_of_the_mean_size": 1.9, "mean_absolute_difference_in_changes_between_members_as_percent_of_their_mean_size": 4.3}, "HSE06-D3(BJ) against rev-vdW-DF2": {"on_each_member's_sign": {"agree": 2, "disagree": 0}, "on_each_pair's_order": {"agree": 1, "disagree": 0}, "mean_difference": -0.35, "mean_absolute_difference_as_percent_of_the_mean_size": 2.7, "mean_absolute_difference_in_changes_between_members_as_percent_of_their_mean_size": 0.9}}}, {"quantity": "the precursor's binding energy on the first clean surface less that on the second, in eV, which is negative where the first binds it more strongly", "methods_and_checks": ["Plane-wave PAW DFT, on periodic slabs. Learned potentials quenched any glass and proposed the poses and paths, and r²SCAN+rVV10 refined the lowest, so it gives the structures, bond lengths and charges. The other functionals' energies are single points on those structures, with hybrids only where the slab has a gap. A lower pose or path may exist, and only a few sorts of first reaction were searched. This method's transition states missed our check against measurements: r²SCAN+rVV10 put 18 of 19, mostly of small molecules on silicon and metals, lower against the gas than experiments do, and was off by 0.38 eV on average (76% of their mean size, or 3.7 decades in a rate at 250 °C), and rev-vdW-DF2 by 0.30 eV (59%). A second check judged r²SCAN+rVV10's mean errors by pass marks that we fixed beforehand. Its measurements are mostly of small molecules, and its desorptions mostly of weakly bound ones, near 200 K. The 55 free-energy barriers to desorption from metals were 22% off, mostly too high, which passes, but is no better than guessing one value for all (rev-vdW-DF2 was 30% off, mostly too low, and misses). Without Au and Ag r²SCAN+rVV10's error is 32%, which would miss. The 31 on bare oxides and graphite were 18% off, which passes (rev-vdW-DF2 was 29% off, and misses). The 20 prefactors of desorption were 1.5 decades off, mostly too high, which only just passes, but is no better than guessing one value for all. The 16 free-energy barriers to a first reaction on metals were 26% off, mostly too low, which misses (rev-vdW-DF2 was 26% off, mostly too low, and misses). The 14 free-energy barriers to a layer's decomposition on metals were 51% off, mostly too high, which misses, and is no better than guessing one value for all (rev-vdW-DF2 was 50% off, and misses). The worst was four times too high, in a perfect layer that left its fragments no free site, and 3 more layers gave no value. The 10 chances that a precursor reacts at a collision were 4.2 decades off, too high in 8, which misses, and is no better than guessing one value for all (rev-vdW-DF2 was 4.0 decades off, too high in 8, and misses). About half of those references are our estimates from the dose that saturates a face, whereas the calculation is for its best site. The 12 chances that H₂ or CH₄ reacts at a collision with a metal were 1.6 decades off, too high in 12, which passes (rev-vdW-DF2 was 1.0 decades off, too high in 10, and passes). The 43 full layers' densities were 27% off, which misses. On metals the outcome was right for 42 of 43 molecules that react on heating, and 18 of 27 that leave whole, which misses. Another 5 of its slowest cases hadn't ended. No rate was checked for a precursor of Mo, Ru or Hf, on a native oxide, or for any precursor on a layer. These are calculated steps on ideal slabs, and no forecast of whether or where a film grows, even where the methods agree. A rule that we built on such steps called 22 of 50 published cases of selective deposition rightly (44%), where always saying “no selectivity” gets 25."], "members": [{"member": "amorphous Al₂O₃ with 7.2 OH per nm²", "note": "Its binding on bare Si has these doubts. Scissions were searched for within a row of dimers. One across the trough between two rows is given only if a pose fell that way, and its top might be lower, as one molecule's was by 0.25 eV. Its binding on Al₂O₃ has these doubts. One of the face's protons moved to, or well towards, another atom under the bound molecule. The binding includes that, and no barrier to it was searched for.", "r²SCAN+rVV10": -0.79, "rev-vdW-DF2": -0.69, "optB88-vdW": -0.64, "HSE06-D3(BJ)": -0.83}, {"member": "amorphous HfO₂ with 6.7 OH per nm²", "note": "Its binding on bare Si has these doubts. Scissions were searched for within a row of dimers. One across the trough between two rows is given only if a pose fell that way, and its top might be lower, as one molecule's was by 0.25 eV.", "r²SCAN+rVV10": -0.7, "optB88-vdW": -0.55, "HSE06-D3(BJ)": -0.71}, {"member": "amorphous SiO₂ with 4.1 OH per nm²", "note": "Its binding on bare Si has these doubts. Scissions were searched for within a row of dimers. One across the trough between two rows is given only if a pose fell that way, and its top might be lower, as one molecule's was by 0.25 eV.", "r²SCAN+rVV10": -0.81, "rev-vdW-DF2": -0.66, "optB88-vdW": -0.59, "HSE06-D3(BJ)": -0.86}, {"member": "amorphous Si₂N₂O with 1.7 NH₂, 3.4 OH and 3.4 NH per nm²", "note": "Its binding on bare Si has these doubts. Scissions were searched for within a row of dimers. One across the trough between two rows is given only if a pose fell that way, and its top might be lower, as one molecule's was by 0.25 eV.", "r²SCAN+rVV10": -0.95, "rev-vdW-DF2": -0.82, "optB88-vdW": -0.76, "HSE06-D3(BJ)": -1.01}, {"member": "amorphous Si₃N₄ with 4.3 NH₂ and 4.3 NH per nm²", "note": "Its binding on bare Si has these doubts. Scissions were searched for within a row of dimers. One across the trough between two rows is given only if a pose fell that way, and its top might be lower, as one molecule's was by 0.25 eV.", "r²SCAN+rVV10": -0.95, "rev-vdW-DF2": -0.81, "optB88-vdW": -0.76, "HSE06-D3(BJ)": -0.98}, {"member": "dried amorphous SiO₂, with strained, exposed Si and 1.4 free OH per nm²", "note": "Its binding on bare Si has these doubts. Scissions were searched for within a row of dimers. One across the trough between two rows is given only if a pose fell that way, and its top might be lower, as one molecule's was by 0.25 eV.", "rev-vdW-DF2": -0.52, "optB88-vdW": -0.48, "HSE06-D3(BJ)": -0.7}, {"member": "methylated amorphous SiO₂ (a model of SiOCH), with 2.8 Si–CH₃ and 1.4 OH per nm²", "note": "Its binding on bare Si has these doubts. Scissions were searched for within a row of dimers. One across the trough between two rows is given only if a pose fell that way, and its top might be lower, as one molecule's was by 0.25 eV.", "r²SCAN+rVV10": -0.88, "rev-vdW-DF2": -0.72, "optB88-vdW": -0.65, "HSE06-D3(BJ)": -0.91}]}]}